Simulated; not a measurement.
{"formula": "K2Tl2PbCl6", "space_group": "C2/m", "property": "effective masses", "method": {"name": "r²SCAN+rVV10 without spin–orbit coupling or phonons, as the bare bands' conductivity masses, averaged over each edge's carriers at 300 K", "program": "The DFT code and BoltzTraP2 26.3.1", "known_error": "Without spin–orbit coupling, masses in compounds of Tl, Pb, Bi, Po or At can be far off, and in our tests on two lead chalcogenides were about four times the measured ones or more."}, "notes": ["A carrier's mass is the harmonic mean over directions.", "The distance to the next band is the least at one k-point, among the states within 0.1 eV of the edge.", "Spin–orbit coupling on its heavy atoms can change the masses markedly.", "Coordinates of k are in the reciprocal axes of the conventional cell.", "The remaining notes are on the crystal's structure and ground state.", "Without spin–orbit coupling, the gap in r²SCAN+rVV10 of a halide of Tl or Pb is typically about 10% too narrow.", "With spin–orbit coupling a gap in r²SCAN+rVV10 is usually too narrow, so it needn't be nearer the real one than the gap without."], "values": {"electron_mass_mₑ": 0.66, "electron_masses_by_direction_mₑ": {"at 9° from the normal to the ab plane": 0.47, "along b": 0.5, "at 9° from a": 2.4}, "electron_density_of_states_mass_mₑ": 0.81, "effective_density_of_conduction_states_at_300_K_per_cm3": 1.8e+19, "conduction_bottom_at": "zone-boundary point k = (0, 1, 0)", "distance_to_the_next_conduction_band_eV": 0.67, "hole_mass_mₑ": 1.8, "hole_masses_by_direction_mₑ": {"along [101]": 0.7, "along b": 5.1, "at 2° from [10−1]": 18}, "hole_density_of_states_mass_mₑ": 5.2, "effective_density_of_valence_states_at_300_K_per_cm3": 2.9e+20, "valence_top_at": "near k = (0.25, 0.08, −0.28)", "distance_to_the_next_valence_band_eV": 0.42}, "structure": {"cell": {"a": 7.799, "b": 12.972, "c": 7.6, "beta": 109.22}, "sites": [["K", "4g", 0, 0.3407, 0], ["Tl", "4h", 0, 0.178, 0.5], ["Pb", "2a", 0, 0, 0], ["Cl", "4i", 0.2238, 0, 0.7616], ["Cl", "8j", 0.2289, 0.1607, 0.2225]], "relaxed_in": "r²SCAN+rVV10", "starting_structure": "a calculated one from the Alexandria database"}, "ground_state": {"method": "r²SCAN+rVV10", "program": "dft", "energy_above_hull_meV_per_atom": 49, "magnetic_order": "none"}, "run_times": {"this_property": ["r²SCAN+rVV10 single point with band energies, 5 runs (11 atoms, 3×3×3 k-mesh): from 8 s (bands at 52 k-points) to 22 s (bands at 320 k-points) on 16 vCPUs (Intel Xeon), summing to 85 s.", "r²SCAN+rVV10 single point with band energies (11 atoms, 3×3×3 k-mesh, bands at 1 k-point): 10 s on 4 vCPUs (Intel Xeon).", "BoltzTraP2, band interpolation and Boltzmann transport (11 atoms, 3 bands, 557 irreducible k-points): 6 s on 4 vCPUs (AMD EPYC).", "Together these used 24 vCPU-minutes."]}}